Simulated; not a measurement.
{"formula": "Ba2ReO5", "space_group": "Pnma", "property": "Bader charges", "method": {"name": "r²SCAN, with Bader's analysis of the density", "program": "our DFT code", "known_error": "In our tests on over 100 crystals, our DFT code's and VASP's mean charges of an element differed by 0.01 e in the median, and by about 0.3 e at most, in perchlorates, where our DFT code's match a calculation with all the electrons."}, "notes": ["Sites are numbered by element in the order of the structure's list, and are given only where an element's atoms differ by 0.05 e or more.", "A Bader charge is not an oxidation state: in a salt it's usually smaller, and in an alloy it also counts how the atoms share the space.", "Our own script averages the atoms' charges, and gives any maximum of the density on a bond between two like atoms of a non-metal or metalloid to those atoms.", "The values leave out spin–orbit coupling.", "The remaining notes are on the crystal's structure and ground state.", "The magnetic orders were compared without spin–orbit coupling, which is strong on Re, and can change which is lowest.", "r²SCAN can choose the wrong magnetic order, or give one to a crystal that really has none."], "caution": "The crystal's structure or ground state is in some doubt; see the notes after the results.", "structure": {"cell": {"a": 7.31, "b": 5.817, "c": 11.452}, "sites": [["Ba", "4c", 0.0315, 0.25, 0.2106], ["Ba", "4c", 0.3313, 0.25, 0.9224], ["Re", "4c", 0.3261, 0.25, 0.5646], ["O", "4a", 0, 0, 0], ["O", "4c", 0.226, 0.25, 0.4123], ["O", "4c", 0.4765, 0.25, 0.69], ["O", "8d", 0.1702, 0.0139, 0.6167]], "relaxed_in": "r²SCAN", "starting_structure": "a measured one from the Crystallography Open Database"}, "values": {"mean_charges_e": {"Ba": 1.61, "Re": 2.79, "O": -1.2}, "charges_of_unlike_sites_e": {"O1": -1.28, "O2": -1.23, "O3": -1.12, "O4": -1.19}, "mean_basin_volumes_Å3": {"Ba": 22.7, "Re": 9.4, "O": 13.4}}, "ground_state": {"method": "r²SCAN", "program": "our DFT code", "energy_above_hull_meV_per_atom": 0, "magnetic_order": "antiferromagnetic"}, "notes_on_the_results": {"notes": ["The remaining notes are on the crystal's structure and ground state.", "Against the structure on which the magnetic orders were first compared, the lowest one's relaxation strains the crystal by up to 2.0% and shifts atoms by up to 0.07 Å.", "Without a U, the gap in r²SCAN of a compound with moments on an open d shell can be several times too narrow."]}, "run_times": {"this_property": ["Our DFT code, r²SCAN single point with Bader charges (32 atoms, 80 k-points, spin-polarised): 2.6 min on 16 vCPUs (AMD EPYC)."]}}